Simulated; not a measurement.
{"material": "amorphous SiO₂/largely crystalline HfO₂ with an oxide layer of 50% Dy and 50% Sn", "family": "dipole layers between amorphous silica and largely crystalline hafnia", "design": {"dopant": "Sn", "codopant": "Dy", "share": 50}, "added_cations_1e14_per_cm2": {"Dy": 3.63, "Sn": 3.63}, "method": "Learned potentials made this structure. NEP89 quenched the two films, and PET-MAD relaxed them, and then, with every mass set to 25 u, melted the middle of the stack at 5000 K, held it at 3200 K for 4.5 ps, cooled it to 1400 K in 9 ps and then to 100 K, and relaxed it. r²SCAN in our DFT code at 500 eV (PAW, Γ point, dipole correction) then relaxed it for up to 12 steps, towards 0.12 eV/Å. Atoms tagged 0 stayed where the potentials put them, and those tagged 2 moved as one body. The undoped stacks' and crystalline oxides' values were calculated beforehand in our DFT code, with the same PAW files. A threshold shift is the vacuum step of a blank, which is the same stack with a layer of HfO₂, less this stack's. The learned potential is poor for open 4f shells, so it melted Y in place of Dy, and only the DFT relaxation tells the two apart. There Dy is trivalent, with its 4f electrons held in the core, so their levels are left out of the gap.", "check_against_measurements": "This method missed its check: for six elements, differences between mean shifts were 0.32 V off, where 0.25 was allowed and predicting no change gives 0.44. That supports a large change's direction, and not its size. The other quantities are unchecked. Measured with Dy alone, in other stacks: about −0.25 V from a 1 nm cap, of which an unknown share reached the interface (Van Elshocht et al., Journal of Vacuum Science and Technology B 27, 209, 2009). No measured shift was compared for Sn.", "limits": "There is no silicon channel, gate metal or fixed charge, and the layer was put at the interface by hand. The potentials have no explicit long-range electrostatics. PET-MAD's energies favour large dipoles more than r²SCAN's do, so it probably exaggerates differences between layers. The slab's free faces can set its gap. The melt's height is fixed by an assumed volume for each oxide, which the added thickness mostly repeats.", "note": "This is one small glass. Its step scatters from glass to glass by 0.6 to 1.2 V, depending on the layer, so only the mean of many is a prediction. A state's shares are as our DFT code divides it among the atoms, and another division would give other shares.", "caution": "Some of these results are doubtful; see the notes after them.", "zero_of_the_shifts": "The blank only adds HfO₂ to HfO₂, which should shift nothing, yet its vacuum step lies 0.26 ± 0.05 V from that of the stack with no layer, for an unknown cause. So the zero of these shifts is unsure by about that much, and those from the blank were mostly more negative than the measured ones. This layer's mean shift is negative from the blank and positive from the stack with no layer, so the calculation doesn't show which way it moves a threshold.", "threshold_shift_of_all_cells_V": {"mean": -0.231, "standard_error": 0.069, "cells": 121, "mean_from_the_stack_with_no_layer": 0.03}, "r2SCAN": {"vacuum_step_hafnia_less_silica_eV": -1.224, "slab_gap_eV": 2.842, "highest_filled_state_shares": {"Si": 0.0, "O": 0.94, "Hf": 0.05, "Dy": 0.0, "Sn": 0.0}, "lowest_empty_state_shares": {"Si": 0.02, "O": 0.61, "Hf": 0.04, "Dy": 0.02, "Sn": 0.31}, "threshold_shift_V": -0.629, "largest_force_left_eV_per_angstrom": 0.102, "dopants": {"Dy": {"effective_coordination_number": 4.94, "oxygen_bond_angstrom": 2.23, "share_of_its_oxygens_on_Si": 0.47, "share_of_its_oxygens_on_Hf": 0.47}, "Sn": {"effective_coordination_number": 4.91, "oxygen_bond_angstrom": 2.014, "share_of_its_oxygens_on_Si": 0.39, "share_of_its_oxygens_on_Hf": 0.44}}, "Si_O_Si_bridges": 42, "oxygens_on_one_Si": 12, "O_O_bonds": 0}, "structure_from_the_learned_potentials": {"cell_angstrom": [10.5, 10.5, 29.0], "elements": "Si Si Si O O O O O Si O O O O O O O O O Si O Si O O O Si O O O O O Si O Si O O Si Si O Si Si Si O O O Si O O O Si O O Si O Si Si O O O O O O O O Si O O O Si Si O Si Si Hf O O Hf Hf O Hf O O O O O O Hf O Hf O Hf Hf O O Hf Hf O O O O Hf O O Hf O O O O Hf Hf Hf O Hf O O O O O Hf O O O O O Hf O Hf Hf O Hf O O O Hf O Hf O O O O O Hf O O O O O Dy O O Dy Sn O Dy O O O O Dy O Sn O Sn Sn O O O", "tags": "1010001100100101101101001010101101011000111101100110110100011001010110001221222122211212222212121222111211211122111121211121212211112222212111211111111111111111111111", "positions_angstrom": [[5.34, 8.775, 11.014], [5.356, 6.507, 5.78], [5.31, 2.061, 9.101], [4.18, 5.397, 5.619], [1.628, 4.806, 5.548], [1.114, 8.47, 7.714], [4.947, 3.491, 9.705], [3.241, 3.477, 11.912], [8.049, 5.33, 5.992], [6.78, 2.412, 8.445], [0.825, 1.662, 12.684], [6.089, 2.103, 5.928], [2.906, 4.525, 7.843], [9.932, 8.57, 15.736], [0.042, 10.028, 5.915], [8.87, 2.131, 12.818], [5.533, 4.344, 12.275], [6.75, 5.894, 5.187], [2.839, 5.632, 9.083], [6.622, 9.785, 11.307], [1.043, 8.726, 6.122], [5.593, 7.954, 9.663], [2.514, 9.02, 5.563], [9.442, 9.755, 8.248], [0.782, 1.671, 9.418], [4.476, 9.098, 7.466], [5.744, 7.935, 12.453], [7.927, 3.803, 6.5], [2.506, 2.591, 14.257], [8.487, 1.21, 6.697], [0.304, 4.598, 10.271], [2.15, 0.858, 9.921], [0.017, 8.71, 8.872], [0.093, 4.604, 11.846], [3.513, 2.834, 5.906], [2.13, 1.172, 13.558], [9.881, 1.193, 12.025], [0.571, 7.324, 5.462], [4.574, 1.642, 6.279], [4.758, 7.742, 8.3], [3.432, 0.445, 10.858], [10.04, 1.265, 10.415], [4.831, 1.102, 10.345], [7.43, 9.405, 13.953], [0.358, 5.767, 5.9], [0.978, 3.239, 9.658], [0.404, 9.006, 10.436], [5.62, 6.753, 7.363], [9.351, 6.058, 8.426], [1.386, 5.728, 9.792], [9.343, 4.901, 9.56], [4.083, 9.208, 5.885], [3.86, 5.546, 10.358], [5.065, 0.835, 15.584], [9.804, 0.37, 7.119], [9.571, 7.44, 9.162], [4.896, 7.964, 5.161], [0.142, 5.61, 7.521], [4.504, 1.344, 7.884], [9.753, 10.15, 12.466], [6.45, 8.017, 16.172], [0.369, 1.413, 7.824], [4.37, 0.25, 5.462], [4.436, 4.209, 11.064], [9.456, 5.36, 5.165], [0.457, 7.807, 12.811], [3.315, 7.041, 8.466], [10.058, 8.704, 11.804], [7.235, 8.818, 12.49], [8.207, 6.273, 7.312], [3.06, 4.377, 6.22], [7.349, 2.369, 6.909], [3.006, 7.706, 18.328], [9.945, 5.276, 23.783], [6.449, 8.083, 23.838], [8.248, 10.304, 19.645], [1.199, 9.234, 23.407], [9.947, 0.026, 23.784], [8.196, 3.984, 23.412], [6.957, 3.56, 16.327], [1.197, 7.764, 22.017], [1.196, 5.24, 21.825], [2.946, 5.276, 23.778], [1.652, 6.129, 17.917], [4.325, 3.457, 18.818], [2.947, 1.401, 22.308], [9.784, 3.892, 20.265], [8.199, 9.233, 23.412], [6.444, 2.834, 23.839], [6.446, 1.397, 22.314], [1.196, 3.984, 23.407], [8.195, 2.513, 22.025], [6.18, 1.085, 19.995], [2.948, 6.65, 22.309], [8.332, 5.248, 19.662], [4.705, 10.49, 21.826], [6.516, 9.071, 19.955], [2.948, 8.086, 23.834], [4.702, 5.241, 21.827], [4.697, 3.984, 23.409], [2.44, 3.651, 16.647], [1.552, 9.155, 17.757], [1.174, 10.151, 19.641], [8.198, 7.763, 22.023], [9.264, 0.516, 15.78], [9.424, 4.364, 17.936], [8.196, 5.237, 21.828], [2.485, 5.51, 16.089], [6.421, 7.773, 18.338], [2.844, 2.371, 18.082], [4.7, 7.765, 22.02], [9.945, 1.398, 22.311], [2.852, 8.943, 19.994], [4.741, 6.414, 18.213], [1.48, 3.401, 19.159], [6.528, 6.467, 20.165], [8.196, 10.488, 21.829], [10.046, 2.567, 18.8], [6.446, 5.274, 23.786], [0.935, 1.137, 17.851], [2.94, 6.166, 20.133], [4.677, 8.989, 18.136], [1.195, 10.49, 21.825], [0.581, 10.23, 16.305], [9.95, 8.086, 23.835], [4.696, 10.127, 19.81], [4.701, 9.234, 23.409], [1.195, 2.513, 22.018], [1.042, 5.273, 19.719], [8.35, 1.494, 18.423], [9.943, 9.256, 19.667], [0.968, 5.644, 14.789], [6.448, 6.648, 22.312], [4.698, 2.515, 22.019], [9.946, 6.649, 22.31], [6.448, 0.024, 23.788], [2.948, 0.027, 23.777], [9.966, 6.465, 20.158], [2.945, 2.836, 23.833], [9.381, 3.631, 15.167], [4.94, 5.122, 19.722], [3.041, 1.034, 19.828], [9.947, 2.836, 23.836], [4.019, 5.275, 14.74], [8.46, 6.289, 14.845], [1.657, 0.148, 14.72], [7.868, 2.102, 14.802], [5.347, 2.072, 14.477], [4.473, 10.016, 14.932], [6.308, 2.387, 18.131], [4.258, 3.594, 13.696], [6.628, 0.628, 16.102], [0.399, 3.685, 13.668], [7.907, 9.231, 17.908], [4.353, 1.394, 16.964], [10.11, 1.161, 20.248], [3.191, 7.437, 16.204], [4.81, 7.912, 14.85], [7.752, 6.243, 17.864], [10.175, 7.096, 14.45], [6.715, 4.019, 19.506], [7.9, 9.445, 15.936], [8.346, 4.966, 16.356], [3.174, 0.663, 12.453], [3.834, 9.346, 10.904], [8.544, 8.035, 11.896]]}, "structure_after_r2SCAN": {"cell_angstrom": [10.5, 10.5, 29.0], "elements": "Si Si Si O O O O O Si O O O O O O O O O Si O Si O O O Si O O O O O Si O Si O O Si Si O Si Si Si O O O Si O O O Si O O Si O Si Si O O O O O O O O Si O O O Si Si O Si Si Hf O O Hf Hf O Hf O O O O O O Hf O Hf O Hf Hf O O Hf Hf O O O O Hf O O Hf O O O O Hf Hf Hf O Hf O O O O O Hf O O O O O Hf O Hf Hf O Hf O O O Hf O Hf O O O O O Hf O O O O O Dy O O Dy Sn O Dy O O O O Dy O Sn O Sn Sn O O O", "tags": "1010001100100101101101001010101101011000111101100110110100011001010110001221222122211212222212121222111211211122111121211121212211112222212111211111111111111111111111", "positions_angstrom": [[5.413, 8.805, 10.928], [5.356, 6.507, 5.78], [5.316, 2.082, 9.08], [4.18, 5.397, 5.619], [1.628, 4.806, 5.548], [1.114, 8.47, 7.714], [4.905, 3.518, 9.623], [3.275, 3.493, 11.871], [8.049, 5.33, 5.992], [6.78, 2.412, 8.445], [0.904, 1.661, 12.611], [6.089, 2.103, 5.928], [2.906, 4.525, 7.843], [9.987, 8.584, 15.583], [0.042, 10.028, 5.915], [8.96, 2.207, 12.726], [5.592, 4.318, 12.188], [6.75, 5.894, 5.187], [2.847, 5.634, 9.08], [6.716, 9.798, 11.164], [1.043, 8.726, 6.122], [5.652, 7.918, 9.622], [2.514, 9.02, 5.563], [9.442, 9.755, 8.248], [0.823, 1.696, 9.387], [4.476, 9.098, 7.466], [5.82, 7.99, 12.366], [7.927, 3.803, 6.5], [2.608, 2.545, 14.192], [8.487, 1.21, 6.697], [0.321, 4.62, 10.261], [2.203, 0.891, 9.859], [0.017, 8.71, 8.872], [0.136, 4.648, 11.836], [3.513, 2.834, 5.906], [2.21, 1.152, 13.47], [9.947, 1.226, 11.971], [0.571, 7.324, 5.462], [4.574, 1.642, 6.279], [4.758, 7.742, 8.3], [3.485, 0.457, 10.779], [10.082, 1.272, 10.364], [4.894, 1.14, 10.342], [7.477, 9.522, 13.815], [0.358, 5.767, 5.9], [1.002, 3.263, 9.647], [0.467, 9.04, 10.395], [5.62, 6.753, 7.363], [9.351, 6.058, 8.426], [1.394, 5.752, 9.777], [9.353, 4.903, 9.558], [4.083, 9.208, 5.885], [3.871, 5.57, 10.352], [5.163, 0.87, 15.47], [9.804, 0.37, 7.119], [9.579, 7.439, 9.17], [4.896, 7.964, 5.161], [0.142, 5.61, 7.521], [4.504, 1.344, 7.884], [9.774, 10.187, 12.405], [6.564, 8.093, 16.009], [0.369, 1.413, 7.824], [4.37, 0.25, 5.462], [4.463, 4.222, 11.012], [9.456, 5.36, 5.165], [0.567, 7.882, 12.742], [3.315, 7.041, 8.466], [10.126, 8.749, 11.76], [7.31, 8.868, 12.383], [8.207, 6.273, 7.312], [3.06, 4.377, 6.22], [7.349, 2.369, 6.909], [3.126, 7.806, 18.165], [10.075, 5.404, 23.58], [6.579, 8.211, 23.635], [8.364, 10.432, 19.453], [1.329, 9.362, 23.204], [10.077, 0.154, 23.581], [8.326, 4.112, 23.209], [7.003, 3.661, 16.131], [1.327, 7.893, 21.814], [1.326, 5.368, 21.622], [3.076, 5.405, 23.576], [1.764, 6.227, 17.744], [4.426, 3.564, 18.637], [3.077, 1.529, 22.106], [9.904, 3.997, 20.066], [8.329, 9.362, 23.209], [6.574, 2.962, 23.636], [6.576, 1.526, 22.111], [1.327, 4.113, 23.204], [8.325, 2.641, 21.822], [6.314, 1.21, 19.809], [3.078, 6.779, 22.106], [8.458, 5.362, 19.466], [4.836, 10.618, 21.623], [6.629, 9.2, 19.775], [3.078, 8.215, 23.631], [4.832, 5.369, 21.624], [4.828, 4.112, 23.206], [2.568, 3.747, 16.452], [1.646, 9.215, 17.602], [1.294, 10.271, 19.464], [8.328, 7.892, 21.82], [9.357, 0.569, 15.598], [9.545, 4.492, 17.754], [8.326, 5.365, 21.626], [2.567, 5.618, 15.935], [6.534, 7.875, 18.171], [2.953, 2.474, 17.901], [4.83, 7.893, 21.818], [10.075, 1.526, 22.108], [2.988, 9.073, 19.812], [4.867, 6.501, 18.007], [1.582, 3.513, 18.937], [6.649, 6.59, 19.962], [8.326, 10.616, 21.626], [10.159, 2.676, 18.592], [6.576, 5.403, 23.583], [1.043, 1.228, 17.637], [3.071, 6.294, 19.932], [4.8, 9.078, 17.959], [1.326, 10.618, 21.622], [0.654, 10.255, 16.173], [10.08, 8.214, 23.632], [4.818, 10.249, 19.619], [4.831, 9.362, 23.206], [1.325, 2.641, 21.815], [1.155, 5.373, 19.532], [8.46, 1.61, 18.215], [10.064, 9.385, 19.492], [1.018, 5.69, 14.679], [6.578, 6.776, 22.11], [4.828, 2.643, 21.816], [10.076, 6.777, 22.108], [6.578, 0.152, 23.585], [3.078, 0.155, 23.574], [10.089, 6.575, 19.951], [3.075, 2.965, 23.63], [9.474, 3.632, 15.094], [5.061, 5.23, 19.524], [3.146, 1.163, 19.653], [10.078, 2.964, 23.633], [4.09, 5.338, 14.579], [8.497, 6.276, 14.623], [1.734, 0.1, 14.596], [7.931, 2.155, 14.669], [5.443, 2.108, 14.369], [4.556, 10.068, 14.807], [6.405, 2.495, 17.958], [4.324, 3.611, 13.631], [6.722, 0.68, 15.986], [0.509, 3.688, 13.624], [8.042, 9.316, 17.741], [4.46, 1.445, 16.844], [10.236, 1.289, 20.042], [3.293, 7.524, 16.038], [4.912, 7.968, 14.704], [7.862, 6.34, 17.665], [10.202, 7.105, 14.295], [6.83, 4.142, 19.291], [8.003, 9.516, 15.775], [8.418, 5.026, 16.19], [3.241, 0.63, 12.37], [3.908, 9.365, 10.77], [8.626, 8.046, 11.86]]}, "notes_on_the_results": {"known_limit": "Where our DFT code holds a lanthanide's 4f shell in the core, it uses pslibrary's PAW files with an added f projector. That projector was set by agreement with VASP, so a repeat in VASP isn't wholly independent. "}, "run_times": ["melt and quench of 2 cells with the learned potential PET-MAD, 64 runs (166 atoms): 2,540 to 7,335 s each on 4 vCPUs (AMD EPYC, Intel Xeon).", "r²SCAN relaxation in our DFT code, 127 runs (166 atoms): 110 to 2,167 s each on 16 vCPUs (AMD EPYC, Intel Xeon).", "HSE06 single point in our DFT code, 3 runs (166 atoms): 571 to 743 s each on 16 vCPUs (AMD EPYC)."]}